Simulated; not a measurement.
{"formula": "Al2(CN2)3", "space_group": "R-3c", "property": "dielectric response", "method": {"name": "r²SCAN perturbation theory, at 0 K", "program": "dft", "known_error": "In our tests against measurements, in r²SCAN, electronic permittivities of main-group and closed-shell compounds were typically 4% too high (65 crystals), and static ones under 20 were 4% off (85, mostly measured at room temperature)."}, "notes": ["The indices and the reflectance, at normal incidence, hold well below the gap and above the vibrations, and the polarisability is by Clausius and Mossotti's relation. A single permittivity is a mean over directions, and the single index and the reflectance follow from the mean electronic permittivity. The principal indices are listed lowest first, and the birefringence is their spread.", "Tensors have x along a and y in the plane of a and b, and a Born tensor is that of the atom at its site's listed position, with a row for each direction of the field.", "The listed frequencies are harmonic, at Γ and transverse, with each degenerate set given once. Stability away from Γ wasn't calculated.", "The remaining notes are on the crystal's structure and ground state.", "The gap in r²SCAN is typically 20 to 30% too narrow, by our tests."], "caution": "Some of these results are doubtful; see the notes after them.", "structure": {"cell": {"a": 5.429, "c": 27.472}, "sites": [["Al", "12c", 0, 0, 0.1652], ["C", "18e", 0.3137, 0, 0.25], ["N", "36f", 0.001, 0.3874, 0.54]], "relaxed_in": "r²SCAN", "starting_structure": "a calculated one from the Alexandria database"}, "values": {"static_permittivity": 8.6, "electronic_permittivity": 3.57, "ionic_permittivity": 5.03, "refractive_index": 1.89, "principal_refractive_indices": [1.687, 1.687, 2.242], "birefringence": 0.556, "reflectance_below_the_gap": 0.095, "electronic_polarisability_Å3_per_formula_unit": 12.9, "static_permittivity_tensor": [[5.87, 0, 0], [0, 5.87, 0], [0, 0, 14.1]], "electronic_permittivity_tensor": [[2.84, 0, 0], [0, 2.84, 0], [0, 0, 5.03]], "born_charges_e": [{"site": "Al", "mean": 3.69, "tensor": [[3.06, 0.1, 0], [-0.1, 3.06, 0], [0, 0, 4.94]]}, {"site": "C", "mean": 1.41, "tensor": [[0.23, 0, 0], [0, 0.47, -1.12], [0, -0.81, 3.54]]}, {"site": "N", "mean": -1.94, "tensor": [[-1.24, -0.23, -0.02], [-0.14, -1.15, 0.85], [-0.22, 0.61, -3.42]]}], "infrared_active_frequencies_cm-1": [86, 230, 234, 356, 370, 407, 409, 427, 500, 665, 684, 732, 1362, 2091, 2174], "permittivity_that_each_adds": [0.0, 0.06, 0.03, 0.26, 1.21, 0.04, 2.59, 0.19, 0.16, 0.17, 0.0, 0.09, 0.0, 0.02, 0.2], "other_optical_frequencies_cm-1": [187, 239, 251, 259, 285, 300, 318, 320, 348, 393, 440, 457, 466, 467, 490, 497, 526, 663, 683, 730, 758, 759, 1379, 1399, 1409, 2105, 2316], "highest_polar_longitudinal_frequency_cm-1": 2310}, "ground_state": {"method": "r²SCAN", "program": "dft", "energy_above_hull_meV_per_atom": 70, "magnetic_order": "none"}, "notes_on_the_results": {"notes": ["The k-mesh may be coarse for the vibrations. It wasn't refined further, since a small error in their forces would change the static permittivity by under 4%.", "Of the 5.03 that the ions add to the mean permittivity, 2.59 comes from the vibration at 409 cm⁻¹ (kinetic energy 60% Al and 34% N) and 1.21 from that at 370 cm⁻¹ (43% Al, 35% N and 22% C). The lowest vibration that adds 0.1 or more is at 356 cm⁻¹ (56% N, 24% Al and 20% C), and adds 0.26. The polar vibrations' mean frequency, weighted by what each adds and taken over inverse squares, is 413 cm⁻¹.", "The lowest optical vibration's kinetic energy is 64% N and 35% Al, and the highest one's 69% C and 31% N.", "The structure's symmetry forbids piezoelectricity."]}, "run_times": {"this_property": ["r²SCAN DFPT Γ-point phonons, permittivity and Born charges with their ground state (22 atoms, 49 k-points, further k-points of its own for the field's response): 25 s on 16 vCPUs (AMD EPYC)."]}}